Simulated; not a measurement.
{"material": "amorphous Si₄₁C₃₁B₁₄N₁₄ at 2.341 g/cm³", "family": "covalent amorphous films", "design": {"base": "Si", "second": "C", "second_percent": 31, "third": "B", "third_percent": 14, "fourth": "N", "fourth_percent": 14, "packing": 87}, "nominal_atomic_percent": {"B": 14.0, "C": 31.0, "N": 14.0, "Si": 41.0}, "method": "One cell of this glass, which learned potentials quenched from the melt and DFT then relaxed. One cell's values scatter about the glass's. Springs hindered gas molecules from forming while it was hot, and where there is Si they also hinder any O from bonding to C or H. The density is an input. So fast a quench leaves far more dangling bonds than a real film has, and the composition may really crystallise or unmix. VASP then calculated the cells in r²SCAN+rVV10 at one k-point, without spin. A cell counts as relaxed if no force is over 0.15 eV/Å. A learned potential proposes how the ions follow a strain or a field, and directions in which it slides are pinned. That can leave one cell's modulus a fifth too high. The moduli are Voigt's averages, an upper bound. Neighbours are counted within 0.4 Å of the sum of their covalent radii but not across four-membered rings, and their means are over the atoms other than hydrogen. The mean bond length averages each kind of bond's median, and leaves out bonds to hydrogen. The formation energy is from the elements' crystals and molecules, whose runs had their own cutoff and k-meshes, with no correction. The electrons' responses are plain r²SCAN's. The spectrum is of independent electrons on a finer mesh, with the empty bands raised by HSE06's shift. The index is at 633 nm, from ε∞ in a finite field, with that spectrum's dispersion. A defect's absorption can pull a cell's index below √ε∞.", "check_against_measurements": {"summary": "Against measurements on deposited films, at their measured densities, this method's mean error, and its root-mean-square error in a change, were: Young's modulus 15% high and 31% (9 cases, and 4 with no value); index 31% high and 76% (10 cases, and 7 with no value); dielectric constant κ 4% low and 23% (13 cases, and 1 with no value). Over amorphous materials of all sorts, they were 1% high and 2% for 50 bond lengths, and 1% high and 13% for 53 coordination numbers. The index did no better than predicting no change. No formation energy or thermal conductivity was compared.", "properties": {"Young's modulus": {"bar": "missed, with an error in a change of 31%, against a bar of 22% and 143% for predicting no change", "least_change_taken_as_resolved": "37%"}, "dielectric constant κ": {"bar": "missed, with an error in a change of 23%, against a bar of 15% and 40% for predicting no change", "least_change_taken_as_resolved": "27%"}, "mean bond length": {"bar": "missed, with an error in a change of 2.7% among films, against a bar of 2% and 22% for predicting no change", "least_change_taken_as_resolved": "4%"}, "mean coordination number": {"bar": "missed, with an error in a change of 13% (15% among films), against a bar of 10% and 69% for predicting no change", "least_change_taken_as_resolved": "17%"}}, "failed": {"refractive index": "an error in a change of 76%, against a bar of 3.5% and 18% for predicting no change"}}, "atoms_in_the_cell": {"B": 14, "C": 31, "N": 14, "Si": 41}, "density_g_per_cm3": 2.341, "youngs_modulus_gpa": 180.934, "mean_coordination": 3.66, "mean_bond_length_angstrom": 1.864, "formation_energy_ev_per_atom": -0.009, "pressure_gpa": -7.901, "bulk_modulus_gpa": 86.135, "shear_modulus_gpa": 78.673, "failures": [], "structure_from_the_learned_potential": {"cubic_cell_side_angstrom": 10.99, "positions_angstrom": {"B": [[10.681, 7.629, 9.794], [10.98, 6.951, 1.249], [1.074, 6.834, 2.892], [7.485, 8.791, 10.553], [4.627, 10.91, 7.019], [10.664, 2.866, 1.089], [6.078, 5.624, 10.745], [8.86, 9.111, 5.267], [10.263, 2.277, 3.863], [5.497, 10.093, 4.64], [1.99, 10.356, 7.44], [3.694, 0.302, 9.382], [4.294, 7.876, 3.381], [3.85, 3.597, 5.86]], "C": [[5.803, 0.354, 1.608], [6.375, 8.43, 0.634], [3.257, 0.252, 7.798], [5.396, 8.969, 3.592], [6.713, 0.123, 4.471], [4.57, 4.029, 7.2], [4.756, 6.874, 5.828], [10.636, 1.811, 2.286], [6.865, 5.279, 4.409], [3.289, 1.137, 10.602], [4.85, 10.331, 9.88], [10.827, 1.155, 4.721], [4.744, 9.746, 5.985], [1.75, 2.947, 8.551], [7.732, 0.57, 9.855], [1.845, 7.049, 4.185], [9.557, 3.721, 4.266], [5.926, 0.754, 7.393], [9.834, 4.652, 9.133], [1.959, 8.84, 7.058], [9.994, 7.504, 8.233], [7.458, 5.308, 10.363], [6.945, 8.716, 9.046], [1.66, 5.952, 7.635], [3.635, 7.557, 9.869], [2.841, 8.126, 4.056], [9.49, 3.936, 1.149], [7.293, 5.89, 7.474], [7.822, 8.097, 5.936], [1.255, 7.835, 1.659], [1.036, 8.343, 9.831]], "N": [[10.223, 6.813, 0.011], [7.068, 2.647, 3.062], [10.928, 6.065, 2.431], [10.079, 1.839, 8.959], [0.781, 0.312, 7.37], [7.43, 3.019, 8.359], [0.594, 2.931, 10.956], [2.999, 2.388, 5.798], [8.759, 0.785, 6.889], [4.04, 4.106, 4.512], [4.71, 6.587, 2.797], [3.156, 9.612, 1.155], [10.117, 9.493, 5.9], [6.87, 2.644, 5.782]], "Si": [[8.014, 7.661, 7.853], [10.679, 5.724, 7.904], [2.303, 8.316, 0.167], [9.271, 5.301, 10.808], [2.161, 7.676, 8.561], [5.958, 6.707, 1.474], [9.695, 4.89, 2.729], [1.005, 0.894, 3.32], [0.072, 8.295, 6.762], [6.431, 9.558, 2.137], [4.232, 10.915, 0.555], [7.215, 0.936, 6.037], [0.046, 0.4, 9.315], [7.948, 4.631, 8.711], [7.61, 3.436, 1.527], [1.034, 6.361, 5.696], [5.35, 5.815, 7.358], [8.48, 1.613, 8.483], [1.779, 1.88, 10.212], [5.988, 8.263, 5.492], [7.955, 6.148, 5.7], [7.257, 1.236, 0.582], [3.468, 2.377, 4.046], [7.553, 3.527, 4.478], [5.916, 1.344, 3.242], [4.972, 5.6, 4.307], [10.962, 3.242, 9.311], [4.388, 5.87, 9.556], [10.067, 5.072, 5.58], [5.233, 8.57, 9.982], [2.886, 4.492, 8.315], [10.345, 0.256, 6.2], [9.295, 0.495, 1.869], [8.212, 10.203, 3.545], [6.39, 10.671, 8.956], [3.395, 8.451, 5.811], [6.023, 2.726, 7.333], [2.081, 9.303, 2.547], [9.032, 10.358, 10.635], [2.232, 1.696, 7.229], [7.541, 5.682, 2.703]]}}, "structure_relaxed_by_dft": {"cubic_cell_side_angstrom": 10.99, "positions_angstrom": {"B": [[10.687, 7.64, 9.773], [10.966, 6.992, 1.237], [1.021, 6.888, 2.885], [7.473, 8.777, 10.57], [4.629, 10.902, 7.019], [10.687, 2.881, 1.082], [6.068, 5.606, 10.719], [8.852, 9.11, 5.248], [10.28, 2.287, 3.899], [5.481, 10.092, 4.642], [1.993, 10.326, 7.432], [3.716, 0.294, 9.341], [4.264, 7.901, 3.369], [3.861, 3.607, 5.884]], "C": [[5.817, 0.355, 1.593], [6.344, 8.389, 0.622], [3.248, 0.228, 7.772], [5.357, 8.989, 3.582], [6.71, 0.111, 4.471], [4.58, 4.024, 7.207], [4.75, 6.868, 5.84], [10.65, 1.839, 2.299], [6.853, 5.274, 4.399], [3.354, 1.177, 10.552], [4.857, 10.327, 9.854], [10.863, 1.171, 4.757], [4.759, 9.723, 6.011], [1.744, 2.965, 8.546], [7.736, 0.577, 9.856], [1.797, 7.115, 4.212], [9.551, 3.704, 4.283], [5.913, 0.753, 7.399], [9.842, 4.653, 9.137], [1.952, 8.821, 7.027], [10.004, 7.497, 8.215], [7.463, 5.323, 10.356], [6.961, 8.72, 9.036], [1.663, 5.949, 7.637], [3.623, 7.554, 9.855], [2.805, 8.127, 4.063], [9.514, 3.934, 1.149], [7.289, 5.881, 7.469], [7.832, 8.08, 5.912], [1.25, 7.87, 1.673], [1.038, 8.36, 9.825]], "N": [[10.228, 6.836, 0.003], [7.102, 2.62, 3.071], [10.884, 6.108, 2.451], [10.097, 1.822, 8.951], [0.745, 0.242, 7.443], [7.44, 3.011, 8.367], [0.619, 2.94, 10.959], [2.995, 2.396, 5.812], [8.754, 0.762, 6.899], [4.013, 4.115, 4.521], [4.681, 6.606, 2.818], [3.155, 9.639, 1.122], [10.112, 9.488, 5.892], [6.858, 2.635, 5.791]], "Si": [[8.015, 7.649, 7.849], [10.67, 5.713, 7.889], [2.313, 8.338, 0.159], [9.279, 5.311, 10.812], [2.161, 7.674, 8.55], [5.937, 6.691, 1.474], [9.678, 4.889, 2.736], [1.038, 0.89, 3.351], [0.061, 8.287, 6.754], [6.419, 9.545, 2.126], [4.262, 10.933, 0.52], [7.206, 0.924, 6.042], [0.125, 0.421, 9.265], [7.95, 4.624, 8.71], [7.623, 3.442, 1.544], [1.064, 6.288, 5.712], [5.361, 5.809, 7.364], [8.492, 1.607, 8.48], [1.824, 1.915, 10.21], [5.993, 8.273, 5.491], [7.94, 6.141, 5.691], [7.231, 1.248, 0.555], [3.476, 2.369, 4.08], [7.553, 3.514, 4.493], [5.919, 1.342, 3.239], [4.973, 5.603, 4.322], [10.961, 3.24, 9.316], [4.378, 5.857, 9.563], [10.067, 5.049, 5.601], [5.232, 8.558, 9.977], [2.887, 4.49, 8.309], [10.341, 0.249, 6.218], [9.311, 0.527, 1.893], [8.194, 10.186, 3.534], [6.409, 10.651, 8.931], [3.42, 8.414, 5.834], [6.023, 2.716, 7.352], [2.083, 9.358, 2.514], [8.964, 10.349, 10.708], [2.248, 1.708, 7.249], [7.524, 5.663, 2.685]]}}, "run_times": ["melt and quenches on learned NEPs in LAMMPS, and an anneal on PET-MAD-S 1.6, 6 runs (100 atoms): 2,702 to 6,908 s each on 4 vCPUs (AMD EPYC, Intel Xeon).", "r²SCAN+rVV10 relaxation in VASP, 6 runs (100 atoms): 336 to 896 s each on 16 vCPUs (AMD EPYC, Intel Xeon).", "r²SCAN response to a field in VASP, with no result: 79 s on 16 vCPUs (AMD EPYC).", "r²SCAN+rVV10 elastic constants in VASP, 6 runs (100 atoms): 573 to 1,145 s each on 16 vCPUs (AMD EPYC, Intel Xeon).", "HSE06 levels in VASP, 4 runs (100 atoms): 50 to 156 s each on 16 vCPUs (AMD EPYC, Intel Xeon).", "r²SCAN optical spectrum in VASP, 4 runs (100 atoms): 303 to 480 s each on 16 vCPUs (AMD EPYC, Intel Xeon).", "r²SCAN response to a field in VASP, 3 runs (100 atoms): 1,214 to 3,674 s each on 16 vCPUs (AMD EPYC, Intel Xeon).", "r²SCAN+rVV10 force constants in VASP, 3 runs (100 atoms): 640 to 1,849 s each on 16 vCPUs (AMD EPYC).", "r²SCAN response to a field in VASP (again, by damped steps, as the Born charges had missed their sum rule) (100 atoms): 5,082 s on 16 vCPUs (AMD EPYC)."]}